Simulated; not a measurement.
{"reaction": "[Bi(OH)3]2 → 2 Bi(OH)3", "what": "Splitting the dimer of trihydroxobismuth, in the gas", "ligands": {"OH": "hydroxo"}, "about": "Each species is calculated as one uncharged molecule in vacuum, in its lowest form found, whatever its form in a real solid, liquid or vapour. Molecules are chosen to fill series, and some have never been made.", "series": ["Splitting the dimer of M(OH)3, in the gas", "Splitting the dimer of BiZ3, in the gas"], "method": {"program": "The DFT code, in Gaussian basis sets, with all electrons and scalar relativity (X2C).", "structures": "Shapes, conformers and spins were searched with the learned potential OrbMol-v2. The lowest few of each spin were then relaxed in PBE0-D3(BJ), which also gave the harmonic vibrations. That used x2c-TZVPPall on C and H, and the energies' basis on other atoms.", "energies": "Single points on those structures, each with a search for lower electronic states, in x2c-TZVPPall (quadruple zeta from K on) with added diffuse functions, and with no counterpoise correction. Open shells are unrestricted, and so is a singlet where that lowers it. Each species has the spin that is lowest in ωB97M-V, which is the main method. ωB97M(2) is a double hybrid.", "CCSD(T)": "On restricted Hartree–Fock orbitals, in x2c-TZVPPall, plus MP2's change on going to x2c-QZVPPall with added diffuse functions. Hf to Hg instead have cc-pwCVTZ-PP and cc-pwCVQZ-PP, with core potentials. The valence is correlated, with any shells just under it, and the rest is frozen. It isn't extrapolated to a complete basis.", "thermal_terms": "An ideal gas at 1 bar, of rigid rotors with PBE0-D3(BJ)'s unscaled harmonic vibrations. The entropy of modes under about 100 cm⁻¹ is damped by Grimme's formula. Only one conformer counts, so entropies and free energies of floppy molecules are rough. All the methods share these terms, and the spin–orbit shift.", "charges_and_bond_orders": "Intrinsic charges and spin populations come from the DFT code's own form of intrinsic atomic orbitals, and bond orders are Wiberg–Mayer indices in similar orbitals.", "spin_orbit_coupling": "Its shift is that of self-consistent two-component PBE0, in a triple-zeta basis with spin–orbit core potentials on heavy atoms. A light degenerate radical has its first-order lowering instead, and a free F, Cl or Br atom has its hydride's shift plus that lowering (an atom's from the DFT code's built-in PBE atom)."}, "check_against_measurements": "This reaction counts as unchecked, as the check had too few cases like it. On 20 measured enthalpies of splitting dimers (halides of Li, Na, K, Al, Ga, In, Sn and Fe, and Al2Me6), ωB97M-V is off by a mean of 5 kJ/mol (3.1%), and passes the marks that were set beforehand.", "check_of_the_search": "Of 139 random reactions that were searched again, with 2.5 times the effort and other random starts, 0 of 263 species and 2 of 32 saddles came out over 4 kJ/mol lower. The largest fall in a barrier was 41 kJ/mol (13%). The reaction enthalpies moved by a mean of 0.1 kJ/mol (0.04%). That leaves out 1 whose repeat hadn't ended.", "products_less_reactants": {"enthalpy_at_298_K_kJ_per_mol": {"ωB97M-V": 88.9, "PBE0-D3(BJ)": 83.2, "r²SCAN-D4": 88.0, "ωB97M(2)": 88.7, "CCSD(T)": 89.5}, "agreement": "The 5 values agree on its sign. They span 6 kJ/mol, or 7% of ωB97M-V's.", "its_parts_kJ_per_mol": {"ωB97M-V electronic energy": 100.0, "spin–orbit shift": -3.2, "PBE0-D3(BJ) zero-point energy": -9.5, "heating to 298 K": 1.6}, "PBE0-D3(BJ)_entropy_at_298_K_J_per_mol_K": 188, "ωB97M-V_Gibbs_energy_at_1_bar_kJ_per_mol": {"298 K": 33, "500 K": -7, "700 K": -47}, "D3(BJ)_dispersion's_part_of_PBE0's_value_kJ_per_mol": 16.3}, "ceilings_on_the_rate": {"method": "A rough ceiling, as no path was searched: the equilibrium constant, times the rate at which the two products would rejoin if every collision of hard spheres 5 Å across did so, and at most kT/h. A barrier to rejoining, a change of spin or the need to line up makes the real rate lower, perhaps by powers of ten. It's the forward rate alone, in the high-pressure limit, so a small molecule at a reactor's pressure can be far slower, and a surface far faster. The rates aren't checked against measurements, and an error of 10 kJ/mol changes one 8-fold at 300 °C. The methods share their entropies, whose error can be tenfold too, and isn't in the spread.", "200 °C": {"log10_of_the_rate_per_s": {"ωB97M-V": 9.4, "PBE0-D3(BJ)": 10.1, "r²SCAN-D4": 9.5, "ωB97M(2)": 9.4, "CCSD(T)": 9.4}, "spread_across_methods_in_powers_of_ten": 0.7, "in_ωB97M-V": {"set_by": "the products' parting", "ΔH_kJ_per_mol": 87, "log10_of_the_prefactor_of_exp(−ΔH/RT)_per_s": 19.1}}, "300 °C": {"log10_of_the_rate_per_s": {"ωB97M-V": 11.2, "PBE0-D3(BJ)": 11.7, "r²SCAN-D4": 11.2, "ωB97M(2)": 11.2, "CCSD(T)": 11.1}, "spread_across_methods_in_powers_of_ten": 0.6, "in_ωB97M-V": {"set_by": "the products' parting", "ΔH_kJ_per_mol": 86, "log10_of_the_prefactor_of_exp(−ΔH/RT)_per_s": 19.0}}, "400 °C": {"log10_of_the_rate_per_s": {"ωB97M-V": 12.4, "PBE0-D3(BJ)": 12.8, "r²SCAN-D4": 12.4, "ωB97M(2)": 12.4, "CCSD(T)": 12.3}, "spread_across_methods_in_powers_of_ten": 0.5, "in_ωB97M-V": {"set_by": "the products' parting", "ΔH_kJ_per_mol": 85, "log10_of_the_prefactor_of_exp(−ΔH/RT)_per_s": 19.0}}}, "species": [{"species": "[Bi(OH)3]2", "name": "trihydroxobismuth dimer", "formula": "H6Bi2O6", "spin": "singlet", "starts_relaxed": {"by the learned potential": 80, "by DFT, until clearly higher": 7}, "in_PBE0-D3(BJ)": {"bonds_to_the_centre": [{"ligand": "OH", "count": 1, "distances_Å": {"Bi–O": 2.034}, "bond_order": 0.81, "relaxed_force_constant_N_per_m": 294, "ligand's_intrinsic_charge_e": -0.51}, {"ligand": "OH", "count": 1, "distances_Å": {"Bi–O": 2.075}, "bond_order": 0.71, "relaxed_force_constant_N_per_m": 244, "ligand's_intrinsic_charge_e": -0.53}, {"ligand": "OH", "count": 1, "binds": "bridging", "distances_Å": {"Bi–O": [2.133, 2.481]}, "sum_of_those_bonds'_orders": 0.82, "ligand's_intrinsic_charge_e": -0.48}, {"ligand": "OH", "count": 1, "distances_Å": {"Bi–O": 2.065}, "bond_order": 0.72, "relaxed_force_constant_N_per_m": 260, "ligand's_intrinsic_charge_e": -0.47}, {"ligand": "OH", "count": 1, "distances_Å": {"Bi–O": 2.106}, "bond_order": 0.66, "relaxed_force_constant_N_per_m": 223, "ligand's_intrinsic_charge_e": -0.55}, {"ligand": "OH", "count": 1, "binds": "bridging", "distances_Å": {"Bi–O": [2.093, 2.658]}, "sum_of_those_bonds'_orders": 0.8, "ligand's_intrinsic_charge_e": -0.48}], "angles_degrees": {"O–Bi–O": [65, 87, 88, 91, 96, 153]}, "distance_between_the_centres_Å": 3.806, "bond_order_between_the_centres": 0.0, "centre's_charge_e": {"intrinsic": 1.51, "Bader": 1.87}, "dipole_moment_D": 4.28, "highest_filled_level_eV": -7.65, "orbital_gap_eV": 6.53, "zero_point_energy_kJ_per_mol": 214.0, "entropy_at_298_K_J_per_mol_K": 504, "strongest_harmonic_infrared_bands_[cm⁻¹,km/mol]": [[461, 101], [485, 245], [599, 104], [3596, 433], [3848, 148]], "atoms_Å": "Bi 0.000 0.000 0.000; O -0.601 0.652 -1.831; H -0.230 0.067 -2.516; O 1.204 1.671 0.260; H 1.153 2.216 -0.531; O 1.723 -1.046 -0.698; H 2.413 -0.391 -0.844; Bi 1.083 -2.878 -2.244; O 0.669 -1.286 -3.492; H 0.086 -1.634 -4.177; O -0.372 -3.892 -3.379; H -0.251 -4.840 -3.457; O -0.465 -2.458 -0.898; H -1.279 -2.757 -1.317"}}, {"species": "Bi(OH)3", "name": "trihydroxobismuth", "formula": "H3BiO3", "spin": "singlet", "starts_relaxed": {"by the learned potential": 32, "by DFT, until clearly higher": 3}, "in_PBE0-D3(BJ)": {"bonds_to_the_centre": [{"ligand": "OH", "count": 3, "distances_Å": {"Bi–O": 2.054}, "bond_order": 0.76, "relaxed_force_constant_N_per_m": 277, "ligand's_intrinsic_charge_e": -0.5}], "angles_degrees": {"O–Bi–O": [95]}, "centre's_charge_e": {"intrinsic": 1.5, "Bader": 1.82}, "dipole_moment_D": 1.0, "highest_filled_level_eV": -8.19, "orbital_gap_eV": 7.24, "zero_point_energy_kJ_per_mol": 102.3, "entropy_at_298_K_J_per_mol_K": 346, "strongest_harmonic_infrared_bands_[cm⁻¹,km/mol]": [[257, 108], [358, 84], [556, 252], [823, 144], [3864, 196]], "atoms_Å": "Bi 0.000 0.000 0.000; O 1.243 -1.316 0.970; H 1.998 -1.521 0.411; O 0.828 1.683 0.837; H 1.555 1.433 1.415; O 1.124 0.079 -1.717; H 1.727 0.827 -1.675"}}], "notes_on_the_results": {"remarks": ["The dimer is bridged by 2 OH."]}, "run_times": ["search over shapes, conformers and spins, with the learned potential OrbMol-v2, 2 runs (7 to 14 atoms): 74 to 189 s each on 4 vCPUs (AMD EPYC).", "PBE0-D3(BJ) relaxations and vibrations, in the DFT code (14 atoms): 1,645 s on 8 vCPUs (AMD EPYC).", "single points in four functionals, with PBE0's charges and bond orders, in the DFT code (14 atoms): 211 s on 8 vCPUs (AMD EPYC).", "PBE0-D3(BJ) relaxations and vibrations, in the DFT code (7 atoms): 482 s on 4 vCPUs (AMD EPYC).", "single points in four functionals, with PBE0's charges and bond orders, in the DFT code (7 atoms): 86 s on 4 vCPUs (AMD EPYC).", "PBE0 single points without and with spin–orbit coupling, in the DFT code (14 atoms): 18 s on 8 vCPUs (AMD EPYC).", "CCSD(T) in a triple-zeta basis, and MP2 in a quadruple-zeta one, in the DFT code (14 atoms): 281 s on 32 vCPUs (AMD EPYC).", "PBE0 single points without and with spin–orbit coupling, in the DFT code (7 atoms): 9 s on 4 vCPUs (AMD EPYC).", "CCSD(T) in a triple-zeta basis, and MP2 in a quadruple-zeta one, in the DFT code (7 atoms): 31 s on 8 vCPUs (AMD EPYC)."]}